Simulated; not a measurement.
{"formula": "Mn2Al", "space_group": "Cmcm", "property": "orbital make-up of the electronic states", "method": {"name": "r²SCAN, with Löwdin's projections of the states", "program": "our DFT code", "known_error": "In our tests on 61 crystals, our DFT code and VASP agreed within 0.05 eV on a centre and 1 point on a share nine times in ten, but another choice of orbitals often changes a share by 10 to 60% of itself, and typically moves a centre by 0.1 eV, or by 0.3 for an early metal's d and 0.7 for a metal's p."}, "notes": ["Our DFT code projects the states on free atoms' orbitals, made orthogonal by Löwdin's method, and our own script averages over energy, so counts and shares are approximate.", "A shell's centre is the mean energy of the middle 80% of its filled states, over all its element's atoms, and its marks are the means around their 10% and 90% points. Its count includes its share of the bonds, so a formally empty shell has one too.", "Energies are from the Fermi level, and states are counted down to −12 eV, or −17 for Al 3p. A shell may have gaps between its marks, so its centre is a mean and needn't be a level. Weight in a distant band can pull a mark far out, and the centre too.", "Densities of states are of both spins, and are converged to about 5%, except beside narrow peaks and in dips. Those at the Fermi level are averaged over about 0.1 eV, so beside a steep edge they take in its tail.", "The rest of the states lies in shells that aren't named, such as most elements' outer s, or in no orbital, as between the atoms. Most metals' empty p shells aren't projected on, so their neighbours' counts and shares take in part of that weight.", "The remaining notes are on the crystal's structure and ground state.", "r²SCAN can give a metal moments that are too large, or that the real one lacks, and can choose the wrong order.", "r²SCAN's large moments on Mn made several metals' volumes over 5% too large in our tests."], "caution": "The crystal's structure or ground state is in some doubt; see the notes after the results.", "values": {"filled_shells": {"Mn 3d": {"electrons_per_atom": 5.7, "centre_eV": -2.88, "lower_mark_eV": -4.4, "upper_mark_eV": -0.9}, "Al 3p": {"electrons_per_atom": 2.7, "centre_eV": -3.41, "lower_mark_eV": -6.8, "upper_mark_eV": -0.7}}, "states_at_the_fermi_level_per_eV_per_atom": 0.68, "mean_states_per_eV_per_atom_in_ranges_from_the_fermi_level": {"−1.5 to 0 eV": 0.64, "−0.3 to 0 eV": 0.79, "0 to 0.3 eV": 0.55, "0 to 1.5 eV": 0.68}, "shares_at_the_fermi_level_percent": {"Mn 3d": 74, "Al 3p": 13, "the rest": 13}, "states_at_the_fermi_level_per_eV_per_atom_of_its_element": {"Mn 3d": 0.76, "Al 3p": 0.27}}, "structure": {"cell": {"a": 3.835, "b": 11.358, "c": 3.905}, "sites": [["Mn", "4c", 0, 0.0844, 0.25], ["Mn", "4c", 0, 0.7507, 0.25], ["Al", "4c", 0, 0.4176, 0.25]], "relaxed_in": "r²SCAN", "starting_structure": "a calculated one from the Alexandria database"}, "ground_state": {"method": "r²SCAN", "program": "our DFT code", "energy_above_hull_meV_per_atom": 29, "magnetic_order": "ferrimagnetic"}, "notes_on_the_results": {"notes": ["Within 1.5 eV of the Fermi level the density of states, per eV and atom and averaged over about 0.1 eV, is highest (0.82) at −0.15 eV. Within 1.5 eV of the Fermi level it is lowest (0.49) at +0.30 eV.", "The remaining notes are on the crystal's structure and ground state.", "The crystal's relaxation moved far from the starting structure."]}, "run_times": {"this_property": ["Our DFT code, r²SCAN single point with density of states (6 atoms, 900 k-points, 5,508-point k-mesh for the density of states, spin-polarised): 44 s on 16 vCPUs (AMD EPYC)."]}}